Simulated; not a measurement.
{"formula": "Li3Ni2PtO6", "space_group": "C2/m", "property": "relaxed structure and formation energy", "method": {"name": "r²SCAN+U (U = 2.4 eV on Ni)", "program": "our DFT code", "known_error": "On oxides and halides with a U in our tests, it missed measured formation enthalpies by 0.03 eV per atom and volumes by 1% on average. Its competing phases and elements may have used any of our builds. Put on one zero, their energies agreed within 0.13 meV per atom in nine of ten, but about one magnetic run in fifty ended in another state."}, "notes": ["A learned potential took the relaxation's first steps, and DFT finished it. No distortion of lower symmetry was looked for, except any that an order of spins or orbitals brings, so the crystal may be unstable against one.", "The values with spin–orbit coupling rest on a further run, with no atom moved and the spins started along c. All the others leave it out. In our tests on six compounds, our DFT code and VASP differed by 0.01 eV per atom on average in the coupling's effect on the formation energy.", "The hull is built from a list of measured and predicted phases of these elements, in the same method. Most of those were relaxed by a learned potential and then loosely by DFT, which in a few left the potential's cell as it was.", "The energies of the metals with a U, and of O₂, F₂ and Cl₂, each have a shift that is fitted to measured formation enthalpies.", "The states at the Fermi level are averaged over about 0.1 eV.", "A label such as Li1 counts that element's sites, in the structure's order.", "The formation energy is relative to bcc Li, Ni's fitted energy, fcc Pt and O₂'s fitted energy.", "Our list of phases has no other structure of this formula, so none was compared.", "r²SCAN+U can choose the wrong magnetic order, or give one to a crystal that really has none."], "caution": "Some of these results are doubtful; see the notes after them.", "structure": {"cell": {"a": 5.151, "b": 8.906, "c": 5.046, "beta": 110.12}, "sites": [["Li", "2a", 0, 0, 0], ["Li", "4g", 0, 0.3301, 0], ["Ni", "4h", 0, 0.167, 0.5], ["Pt", "2d", 0, 0.5, 0.5], ["O", "4i", 0.2509, 0, 0.729], ["O", "8j", 0.2404, 0.3367, 0.7328]], "relaxed_in": "r²SCAN+U (U = 2.4 eV on Ni)", "before_relaxation": {"source": "a calculated one from the Alexandria database", "space_group": "C2/m", "cell": {"a": 5.215, "b": 9.025, "c": 5.114, "beta": 110.16}, "sites": [["Li", "2a", 0, 0, 0], ["Li", "4g", 0, 0.332, 0], ["Ni", "4h", 0, 0.1668, 0.5], ["Pt", "2d", 0, 0.5, 0.5], ["O", "4i", 0.2526, 0, 0.7302], ["O", "8j", 0.2405, 0.3375, 0.7326]]}}, "values": {"formation_energy_eV_per_atom": -1.492, "energy_above_hull_meV_per_atom": 4, "band_gap_eV": 0.0, "states_at_fermi_level_per_eV_per_atom": 0.48, "unenhanced_sommerfeld_coefficient_mJ_per_K2_per_mol_of_atoms": 1.13, "density_g_per_cm3": 6.56, "volume_Å3_per_atom": 9.06, "magnetic_order": "ferromagnetic", "kind_of_order_is_decided_in_this_method": true, "net_moment_μB_per_formula_unit": 3.0, "formation_energy_with_spin_orbit_eV_per_atom": -1.502, "band_gap_with_spin_orbit_eV": 0.0, "states_at_fermi_level_with_spin_orbit_per_eV_per_atom": 0.47, "dimensions_of_bonding": 3, "is_polar": false, "nearest_neighbours_Å": {"Pt–O": 2.0, "Ni–O": 2.05, "Li–O": 2.12}, "neighbours": {"Li1": "6 O (4 at 2.12 and 2 at 2.18 Å) [LiO₆ octahedron, angles 87 to 93°]", "Li2": "6 O (2 at 2.12 and 4 at 2.14 Å) [LiO₆ octahedron, angles 86 to 93°]", "Ni": "6 O (4 at 2.05 and 2 at 2.06 Å) [NiO₆ octahedron, angles 84 to 94°]", "Pt": "6 O (2 at 2.00 and 4 at 2.01 Å) [PtO₆ octahedron]", "O1": "1 Pt at 2.00 Å, 2 Ni at 2.05 Å and 3 Li (2 at 2.14 and 1 at 2.18 Å)", "O2": "1 Pt at 2.01 Å, 2 Ni at 2.05 and 2.06 Å and 3 Li (2 at 2.12 and 1 at 2.14 Å)"}, "shortest_distances_of_other_pairs_Å": {"Li–Ni": 2.91, "Li–Pt": 2.92, "Li–Li": 2.94, "Ni–Pt": 2.97, "Ni–Ni": 2.97}, "lowest_mixture_of_other_formulas": [{"formula": "Li4NiPtO6", "space_group": "C2", "share_of_atoms": 0.5, "formation_energy_eV_per_atom": -1.591, "structure_is_from": "OQMD"}, {"formula": "NiO", "space_group": "Fm-3m", "share_of_atoms": 0.25, "formation_energy_eV_per_atom": -1.234, "structure_is_from": "the Materials Project"}, {"formula": "Li2PtO3", "space_group": "C2", "share_of_atoms": 0.25, "formation_energy_eV_per_atom": -1.569, "structure_is_from": "the Materials Project"}], "energy_above_that_mixture_meV_per_atom": 4}, "notes_on_the_results": {"notes": ["Through its 6 O, each Li shares edges with 6 Li, 4 Ni and 2 Pt, and corners with 4 Ni and 2 Pt. Through its 6 O, Ni shares edges with 6 Li, 3 Ni and 3 Pt, and corners with 6 Li. Through its 6 O, Pt shares edges with 6 Li and 6 Ni, and corners with 6 Li.", "The relaxed crystal is itself among the listed phases, one from Alexandria.", "Occupations of the d shells' natural orbitals, out of 1 for each spin, with U = 2.4 eV on Ni: Ni, majority 1.00 × 3, 0.97, 0.95 and minority 1.00 × 3, 0.17 × 2.", "The electrons with a U may settle in several states, and this is the lowest that a search found in this cell.", "Its Fermi level lies about 0.3 eV below a gap of about 2.4 eV, with 1 hole between them for every 12 atoms.", "The crystal comes out as a metal with its U, which suits insulators: a U favours moments, and an order of charges or orbitals that would open a gap can be missed."]}, "run_times": {"relaxation_and_ground_state": ["The learned potential PET-OMat, first guess at the structure, which DFT may not use (12 atoms): 9 s on 4 vCPUs (AMD EPYC).", "Our DFT code, r²SCAN+U single point, 5 runs (12 atoms): from 15 s (100 k-points, spin-polarised) to 30 s (294 k-points, light settings) on 4 vCPUs (Intel Xeon), summing to 1.9 min.", "Our DFT code, r²SCAN+U single point, 19 runs (spin-polarised): from 5 s (12 atoms, 294 k-points, light settings) to 73 s (24 atoms, 144 k-points, light settings) on 16 vCPUs, summing to 7.8 min.", "Our DFT code, r²SCAN+U search for the lowest filling of the orbitals, 2 runs (12 atoms, 3×3×3 k-mesh, spin-polarised, light settings): 19 to 22 s each on 4 vCPUs (Intel Xeon).", "Our DFT code, r²SCAN+U relaxation (12 atoms, 392 k-points, spin-polarised, 6 steps): 42 s on 16 vCPUs (Intel Xeon).", "Our DFT code, r²SCAN+U single point with band energies, 3 runs (12 atoms, 10×10×10 k-mesh, spin-polarised): from 28 s (bands at 65 k-points) to 61 s (bands at 631 k-points) on 16 vCPUs (Intel Xeon), summing to 2.4 min.", "Our DFT code, r²SCAN+U single point with density of states (12 atoms, 6×6×6 k-mesh, 12×12×12 k-mesh for the density of states, spin-polarised): 19 s on 16 vCPUs (Intel Xeon).", "Our DFT code, r²SCAN+U+SOC single point with density of states (12 atoms, 6×6×6 k-mesh, 12×12×12 k-mesh for the density of states): 67 s on 16 vCPUs (Intel Xeon).", "Together these used 3.5 vCPU-hours."]}}